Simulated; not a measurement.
{"material": "amorphous Zr₆₆.₇Ni₃₃.₃", "nominal_atomic_percent": {"Ni": 33.3, "Zr": 66.7}, "how_its_cells_were_made": "The learned potential PET-MAD-S 1.6 cooled 6 melts of about 99 atoms (starting temperature 1700 to 2000 K) at 14 to 16 K/ps, with its pressure corrected to DFT's, to 45% of their starting temperature, and then to 300 K in a few ps. VASP, in r²SCAN at one k-point, without spin, then relaxed each glass's atoms and volume at 0 K. So fast a quench leaves more disorder than a real glass has, and the composition may really crystallise or unmix.", "cell": "Number 1 of 6. One cell's values scatter about the glass's.", "atoms_in_the_cell": {"Ni": 33, "Zr": 66}, "structure": {"method": "A learned potential's quench, relaxed in r²SCAN by VASP.", "cubic_cell_side_angstrom": 12.306, "positions_angstrom": {"Ni": [[8.16, 2.25, 9.57], [5.55, 9.06, 2.05], [6.94, 10.41, 9.03], [8.66, 3.85, 12.2], [10.92, 4.58, 7.58], [2.49, 11.86, 6.7], [7.22, 4.35, 3.94], [3.2, 1.37, 3.23], [9.54, 10.65, 0.78], [7.5, 10.26, 2.38], [6.44, 0.9, 0.02], [5.41, 2.9, 8.67], [12.28, 8.39, 10.64], [2.45, 0.23, 1.16], [7.21, 12.14, 7.04], [11.14, 10.6, 5.96], [3.81, 11.28, 4.57], [4.41, 2.34, 0.9], [10.71, 1.28, 9.75], [8.25, 7.04, 6.69], [11.11, 0.21, 3.9], [6.26, 8.52, 6.16], [0.99, 7.75, 7.9], [10.53, 7.45, 2.85], [6.58, 5.39, 0.49], [1.84, 1.94, 6.43], [0.07, 10.14, 3.85], [4.17, 10.37, 0.46], [2.52, 5.64, 8.42], [2.88, 5.53, 2.68], [12.26, 2.23, 2.95], [6.93, 1.55, 3.95], [0.55, 3.97, 11.44]], "Zr": [[9.13, 11.77, 8.86], [0.66, 3.02, 8.32], [3.42, 6.1, 5.14], [6.91, 2.86, 1.66], [4.41, 1.07, 5.72], [1.9, 2.74, 1.3], [7.91, 7.91, 4.16], [5.11, 12.21, 2.21], [11.04, 3.21, 0.89], [5.8, 6.39, 2.73], [11.09, 11.01, 11.11], [4.04, 4.98, 0.5], [2.51, 7.58, 10.7], [1.7, 10.55, 11.83], [0.67, 5.6, 6.37], [9.96, 10.07, 3.44], [9.98, 6.71, 8.54], [9.03, 8.98, 10.49], [10.37, 3.84, 10.2], [1.97, 3.62, 4.32], [7.06, 10.84, 12.02], [3.18, 7.94, 1.39], [3.96, 0.55, 11.51], [10.7, 6.6, 11.82], [11.65, 5.11, 3.46], [6.69, 11.27, 4.67], [4.48, 9.97, 10.2], [10.91, 7.78, 5.49], [1.6, 9.59, 5.92], [11.95, 8.88, 1.14], [5.03, 5.72, 9.8], [7.67, 4.6, 8.38], [8.59, 9.58, 6.71], [8.99, 1.19, 11.73], [9.21, 4.91, 5.58], [6.93, 2.48, 6.34], [3.65, 7.81, 7.69], [0.94, 5.91, 0.82], [8.87, 5.42, 2.05], [8.47, 8.23, 1.15], [6.09, 5.86, 6.07], [1.33, 0.22, 4.47], [8.54, 0.18, 2.23], [2.28, 10.37, 2.56], [5.73, 7.87, 12.02], [1.94, 10.27, 8.86], [4.85, 10.52, 7.14], [6.65, 7.89, 8.75], [6.16, 0.51, 9.25], [7.99, 6.06, 10.91], [6.12, 3.22, 11.08], [3.71, 3.84, 7.12], [1.19, 7.52, 3.75], [0.64, 1.28, 10.93], [9.73, 2.35, 7.57], [9.45, 2.68, 3.49], [11.42, 9.37, 8.34], [4.8, 3.43, 3.7], [0.42, 5.83, 9.62], [11.98, 12.18, 1.5], [4.47, 8.83, 4.35], [11.72, 2.55, 5.44], [9.36, 0.2, 5.58], [3.03, 0.96, 8.72], [12.17, 0.08, 7.64], [2.91, 3.57, 10.34]]}}, "density": {"method": "The volume that VASP's r²SCAN gave after the learned potential's quench.", "known_error": "Against 31 measured amorphous metals it was 3% high on average, and its root-mean-square error in a change was 9%.", "g_per_cm3": 7.09}, "resistivity": {"method": "Calculated by the Kubo–Greenwood formula, in r²SCAN without spin, by our plane-wave PAW DFT code, at 500 eV on a shifted 3×3×3 mesh. The formula's delta function is broadened to a half-width of 0.1 eV at 1/e of its height. The conductivity is averaged over the axes. The structure is VASP's relaxed one, with no thermal motion, so the temperature enters only by the Fermi function. Spin–orbit coupling, localisation beyond the cell, and a real sample's impurities, voids and surfaces are left out.", "known_error": "It narrowly missed our bar on 93 measured amorphous metals with under 40% of Mn, Fe and Co. It was about 10% low on average, and the root-mean-square error of the logarithm was 26% (32% among films), against 53% for one constant. By a split made afterwards, the 71 that are based on transition metals give 21% against 28%, with 83% of clearly different pairs in the right order, where our bar is 85%. All ten that measure over 300 µΩ cm came out at 0.4 to 0.7 of that. Only one of the 93 held nitrogen, and none was a boride or phosphide of an early transition metal.", "at_300_k_microohm_cm": 171.0, "at_other_broadenings_microohm_cm": {"0.05 eV": 184.0, "0.2 eV": 158.0, "0.4 eV": 151.0}, "notes_on_the_results": {"cautions": ["Among the checked alloys that were calculated at 100 to 200 µΩ cm, one constant did as well as this method (22%), so a small difference from another such alloy may not be real."]}}, "density_of_states": {"method": "Our sums over the same levels, in r²SCAN without spin, by our plane-wave PAW DFT code, each broadened by exp(−x²/s²) with s = 0.15 eV, and counting both spins.", "known_error": "It wasn't checked against measurements. A measured Sommerfeld coefficient is larger than the bare one, by the electrons' coupling to vibrations and spins.", "at_the_fermi_level_per_ev_and_atom": 0.95}, "run_times": ["r²SCAN ground state and Kubo–Greenwood sums in our DFT code (99 atoms): 368 s on 16 vCPUs (AMD EPYC)."]}